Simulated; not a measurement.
{"material": "amorphous SiO₂/largely crystalline HfO₂ with an oxide layer of 75% Ta and 25% Mg", "family": "dipole layers between amorphous silica and largely crystalline hafnia", "design": {"dopant": "Mg", "codopant": "Ta", "share": 75}, "added_cations_1e14_per_cm2": {"Mg": 1.81, "Ta": 5.44}, "method": "Learned potentials made this structure. NEP89 quenched the two films, and PET-MAD relaxed them, and then, with every mass set to 25 u, melted the middle of the stack at 5000 K, held it at 3200 K for 4.5 ps, cooled it to 1400 K in 9 ps and then to 100 K, and relaxed it. r²SCAN at 500 eV (PAW, Γ point, dipole correction) then relaxed it for up to 12 steps, towards 0.12 eV/Å. Atoms tagged 0 stayed where the potentials put them, and those tagged 2 moved as one body. The undoped stacks' and crystalline oxides' values were calculated beforehand in the DFT code, with the same PAW files. A threshold shift is the vacuum step of a blank, which is the same stack with a layer of HfO₂, less this stack's.", "check_against_measurements": "This method missed its check: for six elements, differences between mean shifts were 0.32 V off, where 0.25 was allowed and predicting no change gives 0.44. That supports a large change's direction, and not its size. The other quantities are unchecked.", "limits": "There is no silicon channel, gate metal or fixed charge, and the layer was put at the interface by hand. The potentials have no explicit long-range electrostatics. PET-MAD's energies favour large dipoles more than r²SCAN's do, so it probably exaggerates differences between layers. The slab's free faces can set its gap. The melt's height is fixed by an assumed volume for each oxide, which the added thickness mostly repeats.", "note": "This is one small glass. Its step scatters from glass to glass by 0.6 to 1.2 V, depending on the layer, so only the mean of many is a prediction. A state's shares are as the DFT code divides it among the atoms, and another division would give other shares.", "zero_of_the_shifts": "The blank only adds HfO₂ to HfO₂, which should shift nothing, yet its vacuum step lies 0.26 ± 0.05 V from that of the stack with no layer, for an unknown cause. So the zero of these shifts is unsure by about that much, and those from the blank were mostly more negative than the measured ones. This layer's mean shift is negative from the blank and positive from the stack with no layer, so the calculation doesn't show which way it moves a threshold.", "threshold_shift_of_all_cells_V": {"mean": -0.148, "standard_error": 0.067, "cells": 127, "mean_from_the_stack_with_no_layer": 0.116}, "r2SCAN": {"vacuum_step_hafnia_less_silica_eV": -1.575, "slab_gap_eV": 3.765, "highest_filled_state_shares": {"Si": 0.02, "O": 0.94, "Hf": 0.02, "Ta": 0.01, "Mg": 0.01}, "lowest_empty_state_shares": {"Si": 0.01, "O": 0.39, "Hf": 0.11, "Ta": 0.49, "Mg": 0.0}, "threshold_shift_V": -0.03, "largest_force_left_eV_per_angstrom": 0.073, "dopants": {"Mg": {"effective_coordination_number": 4.36, "oxygen_bond_angstrom": 1.978, "share_of_its_oxygens_on_Si": 0.12, "share_of_its_oxygens_on_Hf": 0.62}, "Ta": {"effective_coordination_number": 4.68, "oxygen_bond_angstrom": 1.923, "share_of_its_oxygens_on_Si": 0.28, "share_of_its_oxygens_on_Hf": 0.56}}, "Si_O_Si_bridges": 42, "oxygens_on_one_Si": 12, "O_O_bonds": 0}, "structure_from_the_learned_potentials": {"cell_angstrom": [10.5, 10.5, 30.0], "elements": "Si Si O O Si O O Si O Si Si Si O O O O Si Si O O O O Si O O O O O Si O Si O O O O O Si O Si O Si O O O O O O O O O Si O Si Si Si Si O Si O O O O O Si Si O O O O O O Si O Hf O Hf O O O O O O O O O Hf O Hf Hf O O O O O O Hf Hf O Hf Hf O O O O O O Hf Hf O Hf Hf Hf O O Hf O Hf O O Hf O Hf O O Hf Hf O Hf O O O O O O Hf O O O O Hf O Hf O O O O O O O O Ta Ta O Ta O O O O Mg Mg O O Ta O O O Ta Ta O", "tags": "0110000100011010001011010101101001010110101110000001011100011110110101012221211111212112122112121111211222211121222122222222121122211122112211111111111111111111111111111", "positions_angstrom": [[4.136, 7.156, 6.643], [9.054, 10.061, 12.844], [6.987, 2.441, 11.205], [8.192, 3.64, 8.961], [0.783, 10.255, 6.295], [3.46, 0.611, 9.327], [5.888, 6.121, 8.862], [4.358, 6.274, 11.931], [10.328, 5.417, 8.24], [1.398, 2.364, 6.788], [1.23, 7.497, 6.214], [7.735, 4.85, 18.726], [9.506, 9.288, 11.486], [1.045, 3.868, 6.364], [2.304, 4.556, 10.299], [9.166, 0.664, 9.16], [3.33, 0.616, 7.72], [4.938, 7.411, 9.258], [9.991, 0.003, 16.031], [4.761, 0.127, 7.18], [8.244, 2.282, 15.794], [6.106, 5.038, 18.782], [5.347, 4.935, 7.839], [2.907, 0.005, 11.785], [4.253, 4.158, 8.749], [0.321, 2.535, 15.509], [7.31, 9.97, 7.396], [1.146, 6.725, 10.355], [8.946, 7.775, 11.236], [4.71, 5.647, 6.524], [8.246, 3.295, 10.571], [0.608, 2.029, 8.169], [0.932, 1.259, 5.659], [1.141, 1.084, 10.454], [3.703, 7.352, 8.202], [4.725, 4.804, 11.316], [5.804, 9.42, 7.464], [3.541, 2.478, 10.926], [9.575, 5.146, 12.564], [8.168, 1.87, 7.014], [10.412, 1.611, 9.591], [9.794, 10.191, 6.891], [8.704, 8.83, 13.882], [10.305, 0.485, 13.368], [1.304, 9.159, 14.847], [0.265, 6.257, 5.771], [1.03, 7.616, 7.843], [5.348, 8.243, 6.396], [2.071, 10.156, 7.313], [5.714, 8.797, 8.968], [7.937, 3.423, 7.388], [9.71, 2.605, 10.655], [8.584, 0.428, 7.638], [2.732, 1.09, 10.646], [3.787, 3.941, 10.291], [1.668, 5.574, 11.36], [6.418, 3.913, 7.211], [10.377, 4.962, 6.678], [2.784, 7.264, 5.786], [4.411, 7.374, 10.754], [9.62, 6.748, 12.356], [8.432, 4.584, 11.56], [5.273, 6.758, 13.137], [0.256, 6.779, 9.008], [3.742, 0.134, 13.15], [7.404, 7.742, 11.779], [2.973, 2.084, 7.09], [9.351, 7.379, 9.693], [0.846, 8.879, 5.444], [9.335, 4.674, 14.121], [8.918, 4.305, 6.433], [6.58, 1.594, 12.594], [3.755, 0.377, 24.492], [10.375, 7.374, 23.029], [6.241, 2.125, 22.729], [0.656, 5.609, 20.331], [6.239, 5.624, 22.736], [4.914, 3.608, 20.778], [4.798, 7.221, 15.839], [8.616, 6.156, 19.132], [1.61, 2.519, 19.419], [7.862, 4.66, 17.05], [0.99, 9.123, 22.736], [5.195, 3.952, 16.112], [0.987, 5.625, 22.742], [0.787, 9.16, 20.251], [6.504, 2.51, 13.907], [2.462, 2.125, 24.121], [3.022, 8.077, 15.058], [9.003, 3.873, 24.497], [8.964, 2.13, 22.533], [3.988, 6.059, 18.077], [6.316, 9.08, 14.767], [3.717, 2.132, 22.537], [7.708, 1.023, 20.282], [10.374, 3.874, 23.026], [3.264, 1.971, 20.468], [5.014, 7.314, 20.814], [6.116, 2.278, 15.865], [9.383, 2.037, 20.369], [6.24, 9.124, 22.733], [1.854, 1.022, 16.878], [10.311, 3.886, 20.875], [3.715, 9.122, 22.54], [3.753, 3.874, 24.495], [8.961, 5.624, 22.54], [2.461, 5.623, 24.125], [4.129, 9.126, 20.365], [7.671, 9.496, 17.346], [3.612, 0.377, 17.672], [2.461, 9.123, 24.124], [5.891, 5.731, 16.608], [9.004, 0.377, 24.487], [9.002, 7.374, 24.499], [7.71, 9.123, 24.121], [0.072, 7.4, 20.964], [10.378, 0.375, 23.02], [6.562, 3.873, 24.546], [3.712, 5.624, 22.539], [7.712, 2.125, 24.117], [3.752, 7.374, 24.494], [5.128, 0.375, 23.022], [6.564, 0.376, 24.546], [1.312, 3.873, 24.552], [4.451, 5.522, 20.073], [7.71, 5.623, 24.124], [6.827, 1.852, 17.779], [6.288, 2.15, 19.621], [1.315, 0.375, 24.547], [1.312, 7.376, 24.556], [6.562, 7.375, 24.549], [4.308, 1.995, 18.765], [0.027, 0.437, 20.919], [3.42, 9.149, 16.633], [5.124, 3.874, 23.021], [8.964, 9.12, 22.538], [2.53, 5.021, 20.081], [2.614, 0.108, 19.715], [0.99, 2.126, 22.733], [5.125, 7.372, 23.023], [4.88, 0.583, 20.901], [5.727, 8.935, 16.703], [5.062, 0.603, 16.273], [2.474, 8.132, 20.009], [0.868, 6.294, 18.465], [9.919, 8.94, 18.853], [2.723, 0.934, 14.186], [9.43, 7.306, 16.546], [7.182, 6.351, 14.96], [0.589, 4.721, 12.202], [8.589, 7.872, 18.007], [6.889, 7.676, 13.721], [9.836, 1.736, 18.375], [0.894, 0.62, 14.917], [7.927, 3.539, 19.67], [2.776, 6.193, 12.401], [2.064, 6.388, 15.771], [7.755, 0.474, 12.656], [9.971, 8.652, 15.327], [8.556, 0.742, 17.237], [2.396, 3.804, 17.204], [5.154, 0.799, 12.663], [0.96, 2.546, 17.667], [4.961, 9.552, 18.592], [6.672, 7.336, 17.67], [3.905, 9.125, 13.669], [2.264, 5.638, 17.438], [9.305, 3.778, 15.788], [10.351, 4.163, 17.329]]}, "structure_after_r2SCAN": {"cell_angstrom": [10.5, 10.5, 30.0], "elements": "Si Si O O Si O O Si O Si Si Si O O O O Si Si O O O O Si O O O O O Si O Si O O O O O Si O Si O Si O O O O O O O O O Si O Si Si Si Si O Si O O O O O Si Si O O O O O O Si O Hf O Hf O O O O O O O O O Hf O Hf Hf O O O O O O Hf Hf O Hf Hf O O O O O O Hf Hf O Hf Hf Hf O O Hf O Hf O O Hf O Hf O O Hf Hf O Hf O O O O O O Hf O O O O Hf O Hf O O O O O O O O Ta Ta O Ta O O O O Mg Mg O O Ta O O O Ta Ta O", "tags": "0110000100011010001011010101101001010110101110000001011100011110110101012221211111212112122112121111211222211121222122222222121122211122112211111111111111111111111111111", "positions_angstrom": [[4.136, 7.156, 6.643], [9.4, 10.144, 12.806], [7.138, 2.494, 11.156], [8.192, 3.64, 8.961], [0.783, 10.255, 6.295], [3.46, 0.611, 9.327], [5.888, 6.121, 8.862], [4.466, 6.229, 11.946], [10.328, 5.417, 8.24], [1.398, 2.364, 6.788], [1.23, 7.497, 6.214], [8.403, 5.071, 18.657], [9.725, 9.348, 11.417], [1.045, 3.868, 6.364], [2.366, 4.606, 10.258], [9.166, 0.664, 9.16], [3.33, 0.616, 7.72], [4.938, 7.411, 9.258], [10.538, 0.079, 15.975], [4.761, 0.127, 7.18], [8.786, 2.427, 15.68], [6.783, 5.285, 18.67], [5.347, 4.935, 7.839], [3.098, -0.009, 11.794], [4.253, 4.158, 8.749], [0.863, 2.609, 15.381], [7.31, 9.97, 7.396], [1.192, 6.762, 10.327], [9.056, 7.874, 11.249], [4.71, 5.647, 6.524], [8.374, 3.35, 10.545], [0.608, 2.029, 8.169], [0.932, 1.259, 5.659], [1.163, 0.982, 10.462], [3.703, 7.352, 8.202], [4.784, 4.754, 11.316], [5.804, 9.42, 7.464], [3.504, 2.48, 10.94], [9.698, 5.23, 12.512], [8.168, 1.87, 7.014], [10.454, 1.566, 9.587], [9.794, 10.191, 6.891], [9.069, 8.962, 13.856], [10.728, 0.514, 13.298], [1.808, 9.218, 14.764], [0.265, 6.257, 5.771], [1.03, 7.616, 7.843], [5.348, 8.243, 6.396], [2.071, 10.156, 7.313], [5.714, 8.797, 8.968], [7.937, 3.423, 7.388], [9.835, 2.656, 10.602], [8.584, 0.428, 7.638], [2.757, 1.057, 10.664], [3.814, 3.927, 10.292], [1.762, 5.63, 11.32], [6.418, 3.913, 7.211], [10.377, 4.962, 6.678], [2.784, 7.264, 5.786], [4.513, 7.353, 10.785], [9.729, 6.82, 12.321], [8.553, 4.637, 11.539], [5.412, 6.655, 13.158], [0.256, 6.779, 9.008], [4.13, 0.149, 13.024], [7.519, 7.927, 11.854], [2.973, 2.084, 7.09], [9.367, 7.396, 9.704], [0.846, 8.879, 5.444], [9.577, 4.768, 14.086], [8.918, 4.305, 6.433], [6.887, 1.627, 12.531], [4.553, 0.642, 24.376], [11.173, 7.64, 22.912], [7.039, 2.391, 22.612], [1.51, 5.836, 20.298], [7.036, 5.89, 22.619], [5.714, 3.863, 20.68], [5.485, 7.488, 15.637], [9.242, 6.402, 19.048], [2.222, 2.655, 19.263], [8.562, 4.831, 16.995], [1.787, 9.389, 22.62], [5.857, 4.191, 16.051], [1.785, 5.891, 22.625], [1.5, 9.398, 20.14], [6.8, 2.502, 13.867], [3.26, 2.391, 24.004], [3.548, 8.259, 15.04], [9.801, 4.139, 24.381], [9.762, 2.396, 22.416], [4.618, 6.217, 17.926], [6.814, 9.431, 14.738], [4.515, 2.398, 22.42], [8.494, 1.251, 20.198], [11.172, 4.14, 22.909], [3.93, 2.288, 20.351], [5.761, 7.558, 20.693], [6.681, 2.465, 15.842], [10.142, 2.301, 20.231], [7.037, 9.39, 22.617], [2.408, 1.111, 16.783], [11.087, 4.154, 20.764], [4.513, 9.388, 22.423], [4.551, 4.14, 24.378], [9.759, 5.889, 22.424], [3.259, 5.889, 24.009], [4.84, 9.357, 20.291], [8.288, 9.72, 17.327], [4.183, 0.57, 17.631], [3.258, 9.389, 24.007], [6.521, 5.968, 16.499], [9.801, 0.643, 24.371], [9.8, 7.64, 24.382], [8.508, 9.389, 24.005], [0.834, 7.634, 20.859], [11.176, 0.641, 22.904], [7.36, 4.139, 24.43], [4.51, 5.889, 22.422], [8.51, 2.391, 24.001], [4.55, 7.639, 24.377], [5.925, 0.641, 22.906], [7.362, 0.642, 24.43], [2.11, 4.139, 24.436], [5.198, 5.75, 19.954], [8.508, 5.889, 24.007], [7.457, 2.022, 17.742], [6.981, 2.303, 19.599], [2.112, 0.641, 24.43], [2.11, 7.642, 24.44], [7.36, 7.641, 24.433], [4.953, 2.228, 18.69], [0.768, 0.692, 20.799], [4.014, 9.314, 16.602], [5.922, 4.14, 22.905], [9.762, 9.386, 22.422], [3.33, 5.044, 20.036], [3.317, 0.342, 19.706], [1.788, 2.392, 22.617], [5.922, 7.638, 22.906], [5.644, 0.86, 20.785], [6.368, 9.189, 16.663], [5.6, 0.839, 16.261], [3.201, 8.332, 19.922], [1.629, 6.409, 18.415], [10.632, 9.153, 18.754], [3.227, 0.944, 14.146], [10.032, 7.475, 16.512], [7.664, 6.558, 14.786], [0.69, 4.764, 12.149], [9.234, 8.102, 17.965], [6.909, 7.848, 13.726], [10.425, 2.087, 18.182], [1.356, 0.706, 14.809], [8.611, 3.777, 19.608], [2.874, 6.205, 12.371], [2.764, 6.483, 15.653], [8.162, 0.635, 12.59], [10.428, 8.735, 15.164], [9.158, 0.955, 17.164], [3.172, 3.844, 17.057], [5.484, 0.82, 12.453], [1.629, 2.724, 17.475], [5.598, 9.802, 18.513], [7.308, 7.551, 17.553], [4.474, 9.143, 13.524], [2.918, 5.682, 17.292], [9.864, 3.919, 15.714], [11.192, 4.438, 17.028]]}, "run_times": ["melt and quench of 2 cells with the learned potential PET-MAD, 64 runs (169 atoms): 2,224 to 4,476 s each on 4 vCPUs (AMD EPYC, Intel Xeon).", "r²SCAN relaxation, 128 runs (169 atoms): 119 to 1,225 s each on 16 vCPUs (AMD EPYC, Intel Xeon).", "HSE06 single point, 4 runs (169 atoms): 440 to 830 s each on 16 vCPUs (AMD EPYC, Intel Xeon)."]}